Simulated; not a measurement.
{"formula": "Na2Si3O7·H2O", "space_group": "P2_1/c", "property": "core-level binding energy in X-ray photoemission", "of": {"line": "Si 2p3/2"}, "method": {"name": "HSE06 without the valence electrons' spin–orbit coupling, with a core electron taken out of one atom in a supercell of 120 atoms, and the valence electrons relaxed (ΔSCF)", "program": "dft", "known_error": "In our tests without moments, this calculation in HSE06 missed 25 measured lines of B to Ti by 0.45 eV on average, mostly on the low side."}, "notes": ["The hole leaves the supercell charged. The DFT code adds 0.77 eV for its periodic images, with the electrons' permittivity of 2.2 to 2.3 that it gives in r²SCAN.", "Counted from the valence band's top, an energy tells as much of that top as of the atom's charge, and a spectrum that is counted from the Fermi level would lie higher.", "The sites of Si are numbered as the structure lists them, and a value without a site is the mean over its atoms.", "The energies are the calculation's own, with no measured line to set their scale. In the supercell, the DFT code's search for a lower state of the electrons was off. Satellites, vibrations and surfaces are left out.", "The remaining notes are on the crystal's structure and ground state.", "The gap in r²SCAN is typically 20 to 30% too narrow, by our tests."], "values": {"binding_energy_from_the_valence_band_top_eV": 99.16, "binding_energy_from_the_valence_band_top_by_site_eV": {"Si1": 99.61, "Si2": 98.92, "Si3": 98.94}, "counted_from": "the valence band's top"}, "structure": {"cell": {"a": 7.302, "b": 12.73, "c": 9.066, "beta": 119.16}, "sites": [["Na", "4e", 0.1471, 0.1684, 0.4946], ["Na", "4e", 0.2955, 0.5777, 0.9643], ["H", "4e", 0.1951, 0.0935, 0.8221], ["H", "4e", 0.1526, 0.0004, 0.6996], ["Si", "4e", 0.2211, 0.6305, 0.5635], ["Si", "4e", 0.2555, 0.1028, 0.179], ["Si", "4e", 0.3571, 0.696, 0.3103], ["O", "4e", 0.0232, 0.1565, 0.0625], ["O", "4e", 0.1138, 0.0756, 0.7044], ["O", "4e", 0.2054, 0.6172, 0.1699], ["O", "4e", 0.2599, 0.5056, 0.5814], ["O", "4e", 0.2912, 0.6805, 0.7489], ["O", "4e", 0.3217, 0.0869, 0.3701], ["O", "4e", 0.3581, 0.6878, 0.4909], ["O", "4e", 0.3959, 0.1874, 0.1392]], "relaxed_in": "r²SCAN", "starting_structure": "a measured one from the Crystallography Open Database"}, "ground_state": {"method": "r²SCAN", "program": "dft", "energy_above_hull_meV_per_atom": 5, "magnetic_order": "none"}, "notes_on_the_results": {"notes": ["The same calculation in plain r²SCAN gives a mean of 101.71 eV. Part of that difference is the core's own, and alike in all of the element's crystals."]}, "run_times": {"this_property": ["HSE06 single point (60 atoms, 8 k-points): 37 s on 16 vCPUs (AMD EPYC).", "r²SCAN DFPT permittivity and Born charges with their ground state (60 atoms, 12 k-points, further k-points of its own for the field's response): 45 s on 16 vCPUs (AMD EPYC).", "pydefect, image-charge correction: 2 s on 4 vCPUs (AMD EPYC).", "HSE06 ΔSCF core-level binding energy from a ground state and a spin-polarised core-hole run, 3 runs (120 atoms, 4 k-points): 18 to 34 min each on 32 vCPUs, summing to 77 min.", "r²SCAN single point (60 atoms, 8 k-points): 21 s on 4 vCPUs (AMD EPYC).", "r²SCAN ΔSCF core-level binding energy from a ground state and a spin-polarised core-hole run, 3 runs (120 atoms, 4 k-points): 2.1 to 3.0 min each on 16 vCPUs, summing to 7.5 min.", "Together these used 44 vCPU-hours."]}}